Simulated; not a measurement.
{"formula": "Ti3SeCl7", "space_group": "P3", "property": "refractive index and optical absorption", "method": {"name": "r²SCAN+U+rVV10 by independent particles, moved to HSE06's gap, without excitons, local fields, phonons or spin–orbit coupling", "program": "dft", "known_error": "We have no test on magnets, and in our tests on 54 other crystals with direct gaps over 1.2 eV, it missed the refractive index measured below the gap by 3% on average."}, "notes": ["In a magnet one shift for all transitions is crude, and those within an ion's own shell, which colour many such crystals, are missing. Local fields would lower the index and the absorption most for light polarised perpendicular to its layers. In our tests on four layered semiconductors, that index less the one within the layers was 0.2 to 0.6 too high, so a large birefringence may be half the real one, and a small one many times too small or of the wrong sign.", "HSE06 can hold up moments and open a false gap in a compound that is really a metal, as many with one d electron or a mixed valence are.", "The onsets share the error of HSE06's gap. In our tests on 44 magnetic insulators of 3d metals, HSE06 missed the measured gap, mostly an edge of absorption, by 0.7 eV on average, and was usually too wide.", "Coordinates of k are in the reciprocal axes of the conventional cell.", "The remaining notes are on the crystal's structure and ground state.", "In our tests on five chlorides and bromides, the gap in r²SCAN with a U was up to 1.5 eV too narrow.", "r²SCAN+U+rVV10 can choose the wrong magnetic order, or give one to a crystal that really has none.", "A U can give moments to a compound with one d electron that really has none, as it does the metal SrVO₃, and VO₂, whose ions really pair.", "With a U, an order of the d orbitals can distort a crystal far more than it really does."], "values": {"refractive_index_at_long_wavelengths": 2.12, "electronic_permittivity": 4.51, "refractive_index_at_589_nm": 2.34, "refractive_index_at_589_nm_by_polarisation": {"across c": 2.44, "along c": 2.11}, "birefringence_at_long_wavelengths": 0.161, "birefringence_at_589_nm": 0.334, "abbe_number": null, "onset_of_direct_absorption_at_1_per_μm_eV": 2.47, "onset_above_band_gap_eV": 0.07, "onset_of_direct_absorption_at_10_per_μm_eV": 2.54, "direct_absorption_at_589_nm_per_μm": 0, "efficiency_of_an_ideal_solar_cell_0.5_μm_thick_by_direct_absorption_percent": 11.5}, "structure": {"cell": {"a": 7.107, "c": 5.954}, "sites": [["Ti", "3d", 0.1595, 0.3195, 0], ["Se", "1a", 0, 0, 0.2667], ["Cl", "1b", "1/3", "2/3", 0.7569], ["Cl", "3d", 0.0112, 0.5022, 0.2188], ["Cl", "3d", 0.3246, 0.1701, 0.7636]], "relaxed_in": "r²SCAN+U+rVV10 (U = 1.4 eV on Ti)", "starting_structure": "a calculated one, made by putting other elements into a structure from the Materials Project or the Crystallography Open Database and relaxing it with the learned potential PET-OMat"}, "ground_state": {"method": "r²SCAN+U+rVV10", "program": "dft", "energy_above_hull_meV_per_atom": 10, "magnetic_order": "ferromagnetic", "kind_of_order_is_decided_in_this_method": false}, "notes_on_the_results": {"notes": ["Every transition is moved up by 0.88 eV, which makes the least direct gap 2.47 eV, as in HSE06. The band gap in HSE06 is 2.40 eV, and without phonons nothing is absorbed between the two.", "The transition across r²SCAN+U+rVV10's least direct gap, at a point near k = (0.45, 0.01, 0.15), is weak: its Kane energy 2|p|²/m is 0.05 eV, as a mean over polarisations (0.08 across c and 0.00 along c). The first transition at that point whose mean Kane energy is 1 eV or more lies 1.88 eV higher. But absorption is strong just above that gap, so the transition across the least direct gap doesn't describe the edge.", "Some polarisation reaches 1 per μm at 2.47 eV, and at 2.57 eV all of them do, a spread of 0.10 eV. By axis, it is first reached at 2.47 eV across c and 2.57 eV along c.", "Up to 9 eV, the mean ε₂, smoothed by 0.1 eV, has 5 peaks, of which the lowest in energy and the most prominent are 3.6 at 2.7 eV, 3.8 at 4.6 eV, 5.2 at 6.1 eV and 3.5 at 7.9 eV.", "The mean index rises by 0.6317 from 656 to 486 nm, for an Abbe number of 2.1, which doesn't count, since the crystal absorbs at or near those wavelengths.", "Sunlight (AM1.5G) offers 7.5 mA/cm² above the band gap of 2.40 eV, of which a film 500 nm thick on a mirror, with no reflection at its front, absorbs 6.0 by direct transitions. With only the radiative loss of a perfect absorber with that gap, a film's efficiency would be 11.5%.", "The remaining notes are on the crystal's structure and ground state.", "The crystal's relaxation began in space group P3m1 with 11 atoms in the primitive cell, and didn't keep that symmetry."]}, "run_times": {"this_property": ["HSE06 single point with band energies (11 atoms, 36 k-points, bands at 12 k-points, spin-polarised): 99 s on 16 vCPUs (AMD EPYC).", "r²SCAN+U+rVV10 single point with independent-particle optics (11 atoms, 180 k-points, 90-point k-mesh for the optics, 116 bands, k·p interpolation between the k-points, spin-polarised): 68 s on 16 vCPUs (AMD EPYC).", "r²SCAN+U+rVV10 single point with independent-particle optics (11 atoms, 180 k-points, 1 k-point for the optics, 35 empty bands, spin-polarised): 2.2 min on 16 vCPUs (AMD EPYC).", "Together these used 80 vCPU-minutes."]}}